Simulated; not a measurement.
{"material": "amorphous Si₀.₇Al₀.₃O₁.₅₉N₀.₁₈ on 4H-SiC", "family": "amorphous insulators on GaN and silicon carbide", "design": {"channel": "4H-SiC", "host": "Si", "guest": "Al", "share": 0.3, "nitrogen": 0.1}, "what": "one cell of amorphous Si₀.₇Al₀.₃O₁.₅₉N₀.₁₈", "formula": "Al13N7O69Si30", "method": "Quenched from the melt with the learned potential PET-MAD, which also gave the vibrations, and relaxed with its cell in r²SCAN (our DFT code). The gap with vibrations is from one snapshot, so its difference from the gap at rest is noisy. A gap is at Γ. It passes over one filled level for every 20 anions, and up to as many empty ones that are spread over fewer than ten atoms. The optical permittivity is from r²SCAN in VASP.", "check_against_measurements": {"summary": "Barriers for holes were compared with 18 photoemission values from three groups, mostly of simple oxides on GaN. A change of insulator within one group's values was 0.63 eV off, against 1.03 eV for predicting no change, but among the metal oxides alone it was hardly better than predicting no change. Barriers for electrons failed the same check (1.6 eV off, no better than no change), and oxynitrides, the interface's own dipole and the other properties are unchecked.", "properties": {"barrier for holes": {"bar": "missed, with an error in a change of 0.63 eV, where 0.5 was allowed and predicting no change gives 1.03", "least_change_taken_as_resolved": "0.65 eV"}}, "failed": {"barrier for electrons": "an error in a change of 1.63 eV, against a bar of 0.50 and 1.60 for predicting no change"}}, "known_limit": "Against 12 measured cases on GaN and SiC, ten of this method's conduction edges were within about 0.8 eV, as often high as low. MgO's was about 3 eV too low, and that of an oxide of Al and Ti 1.5 eV too high. So a change in the barrier for electrons between insulators was no better than predicting none.", "caveats": ["By our own rule, a cell is partly crystallised if its cations' strongest Bragg peak is over half a perfect crystal's. Glassy ones have 0.15 to 0.4 of it, and some lie between.", "The hybrid's gaps of these glasses can miss those of real films by about 2 eV either way. Silica's is 9.9 eV against a measured 8.9 (Afanas'ev and Stesmans, 2000), and MgO's barriers on GaN are 2.3 eV for holes and 0.1 for electrons, against a measured 1.2 and 2.8 (Supardan and colleagues, 2019)."], "quench_ps": 13.8, "partly_crystallised": false, "density_g_cm3": 2.378, "optical_permittivity_zz": 2.35, "gap_ev": {"r2scan": 4.011, "hse06": 5.098, "dielectric_dependent_pbe0": 7.528, "dielectric_dependent_pbe0_with_vibrations": 7.212}, "cations": {"Al": {"anions_around": 3.923, "median_bond_angstrom": 1.761}, "Si": {"anions_around": 3.933, "median_bond_angstrom": 1.625}}, "largest_force_left_ev_angstrom": 0.036, "structure_from_learned_potential": {"lattice_angstrom": [[11.859, 0.0, 0.0], [0.0, 11.859, 0.0], [0.0, 0.0, 11.859]], "sites_fractional": [["O", 0.6563, 0.2507, 0.5507], ["Si", 0.9493, 0.3351, 0.2377], ["Si", 0.9004, 0.7713, 0.6118], ["Al", 0.6797, 0.2187, 0.9102], ["Si", 0.5774, 0.9123, 0.3429], ["O", 0.6069, 0.8698, 0.9839], ["O", 0.9897, 0.6143, 0.9226], ["O", 0.7013, 0.4873, 0.0443], ["O", 0.7844, 0.7082, 0.6309], ["Si", 0.8062, 0.9517, 0.4574], ["O", 0.1344, 0.216, 0.8411], ["Si", 0.7345, 0.5769, 0.1461], ["O", 0.269, 0.1522, 0.0229], ["N", 0.4925, 0.4561, 0.1257], ["Si", 0.46, 0.2932, 0.8532], ["Si", 0.3276, 0.5567, 0.6162], ["O", 0.4986, 0.8212, 0.4086], ["Al", 0.7068, 0.8324, 0.0911], ["O", 0.4965, 0.9385, 0.8117], ["Si", 0.9826, 0.0786, 0.3034], ["O", 0.0879, 0.1004, 0.3867], ["O", 0.0315, 0.4655, 0.5157], ["O", 0.9761, 0.9485, 0.9136], ["O", 0.2973, 0.7515, 0.3723], ["O", 0.4202, 0.241, 0.4929], ["O", 0.3955, 0.6335, 0.5229], ["Si", 0.5859, 0.545, 0.3518], ["O", 0.3225, 0.4221, 0.576], ["Si", 0.4552, 0.3754, 0.2411], ["N", 0.1712, 0.496, 0.8608], ["O", 0.4618, 0.0429, 0.0548], ["O", 0.8751, 0.0299, 0.3684], ["Si", 0.2086, 0.3474, 0.1918], ["O", 0.5503, 0.7253, 0.8228], ["O", 0.5872, 0.891, 0.202], ["O", 0.5396, 0.0398, 0.3665], ["O", 0.8698, 0.5974, 0.1394], ["O", 0.1852, 0.8966, 0.0784], ["Al", 0.7046, 0.5872, 0.591], ["Si", 0.515, 0.0653, 0.7749], ["O", 0.7036, 0.8908, 0.7769], ["O", 0.0928, 0.032, 0.7289], ["Si", 0.202, 0.1679, 0.3544], ["Si", 0.294, 0.2921, 0.5413], ["Si", 0.5959, 0.8475, 0.8459], ["O", 0.8768, 0.2506, 0.5148], ["Al", 0.8893, 0.3986, 0.5014], ["Al", 0.363, 0.5499, 0.1473], ["Si", 0.5192, 0.5949, 0.7866], ["O", 0.4938, 0.3052, 0.7246], ["O", 0.0255, 0.9951, 0.203], ["O", 0.9988, 0.5118, 0.7238], ["O", 0.3086, 0.0897, 0.3644], ["Al", 0.5209, 0.2309, 0.6012], ["O", 0.0818, 0.3952, 0.2391], ["O", 0.43, 0.1439, 0.8598], ["Si", 0.9185, 0.302, 0.001], ["Al", 0.7475, 0.016, 0.719], ["O", 0.6475, 0.1104, 0.8099], ["O", 0.8765, 0.0646, 0.7618], ["O", 0.3008, 0.9652, 0.9131], ["O", 0.5307, 0.5257, 0.9056], ["Al", 0.1448, 0.2126, 0.9854], ["Al", 0.9208, 0.6754, 0.0298], ["O", 0.6257, 0.6008, 0.466], ["Si", 0.2556, 0.431, 0.9499], ["Si", 0.9753, 0.9735, 0.7763], ["N", 0.3784, 0.5874, 0.7486], ["O", 0.9666, 0.394, 0.913], ["O", 0.6055, 0.5539, 0.6942], ["O", 0.8876, 0.3634, 0.1225], ["O", 0.1897, 0.3539, 0.0491], ["O", 0.1311, 0.6006, 0.3554], ["Si", 0.767, 0.1801, 0.5382], ["O", 0.6934, 0.5307, 0.2674], ["Si", 0.2758, 0.8485, 0.9858], ["Al", 0.4965, 0.9049, 0.0841], ["N", 0.3147, 0.423, 0.2353], ["O", 0.343, 0.3434, 0.8939], ["O", 0.9869, 0.8121, 0.0859], ["O", 0.9476, 0.8557, 0.7134], ["O", 0.1922, 0.5887, 0.6209], ["Si", 0.8961, 0.8903, 0.0064], ["O", 0.7963, 0.4775, 0.5669], ["Al", 0.0612, 0.4801, 0.3685], ["Al", 0.2735, 0.6186, 0.8607], ["O", 0.5232, 0.4224, 0.353], ["Si", 0.0842, 0.8777, 0.1643], ["N", 0.2391, 0.2029, 0.6345], ["Si", 0.3606, 0.0723, 0.9725], ["O", 0.8057, 0.9489, 0.0879], ["O", 0.2336, 0.7514, 0.9034], ["O", 0.705, 0.8936, 0.3887], ["O", 0.5055, 0.09, 0.6458], ["Si", 0.4209, 0.7077, 0.4089], ["O", 0.2617, 0.6515, 0.1796], ["O", 0.8225, 0.7771, 0.9743], ["Si", 0.0299, 0.5031, 0.8574], ["O", 0.8114, 0.2391, 0.9498], ["O", 0.2116, 0.2866, 0.4283], ["O", 0.3884, 0.815, 0.0541], ["O", 0.4765, 0.6268, 0.3084], ["Si", 0.0588, 0.5656, 0.6142], ["O", 0.464, 0.2409, 0.2503], ["O", 0.0111, 0.2093, 0.0359], ["Al", 0.4424, 0.1476, 0.3607], ["O", 0.3205, 0.5419, 0.9984], ["O", 0.1119, 0.7975, 0.2673], ["Si", 0.5739, 0.4474, 0.0094], ["O", 0.8903, 0.8578, 0.5047], ["O", 0.1917, 0.2164, 0.2246], ["O", 0.9434, 0.2034, 0.262], ["Si", 0.1571, 0.1525, 0.7272], ["O", 0.9193, 0.4122, 0.3491], ["O", 0.675, 0.6974, 0.1295], ["Si", 0.2029, 0.6967, 0.2919], ["N", 0.5687, 0.3117, 0.9446], ["O", 0.0008, 0.6832, 0.5809], ["N", 0.7596, 0.0428, 0.5629]]}, "structure_after_r2scan": {"lattice_angstrom": [[12.191, -0.367, 0.234], [-0.367, 11.777, -0.253], [0.234, -0.253, 11.672]], "sites_fractional": [["O", 0.6536, 0.2387, 0.5406], ["Si", 0.9519, 0.3291, 0.2378], ["Si", 0.8955, 0.7672, 0.6123], ["Al", 0.679, 0.232, 0.9094], ["Si", 0.5713, 0.9311, 0.3515], ["O", 0.6051, 0.8736, 0.9924], ["O", 0.0185, 0.5807, 0.9553], ["O", 0.6943, 0.4993, 0.0387], ["O", 0.7852, 0.6975, 0.6446], ["Si", 0.8029, 0.9473, 0.462], ["O", 0.1505, 0.2112, 0.8484], ["Si", 0.7304, 0.5872, 0.1468], ["O", 0.2664, 0.1395, 0.0212], ["N", 0.4848, 0.4689, 0.1238], ["Si", 0.4633, 0.2911, 0.8508], ["Si", 0.3238, 0.5646, 0.6175], ["O", 0.4889, 0.8454, 0.4233], ["Al", 0.6922, 0.8491, 0.1093], ["O", 0.5123, 0.9381, 0.8128], ["Si", 0.9867, 0.0766, 0.3069], ["O", 0.0885, 0.1025, 0.3904], ["O", 0.0248, 0.4712, 0.5163], ["O", 0.9842, 0.9458, 0.9137], ["O", 0.2972, 0.7602, 0.376], ["O", 0.4227, 0.2433, 0.4892], ["O", 0.3891, 0.65, 0.5276], ["Si", 0.5776, 0.5608, 0.3573], ["O", 0.324, 0.4308, 0.5706], ["Si", 0.445, 0.3881, 0.2394], ["N", 0.1764, 0.4697, 0.8465], ["O", 0.4559, 0.0461, 0.0584], ["O", 0.8811, 0.0211, 0.3731], ["Si", 0.2045, 0.3455, 0.1926], ["O", 0.556, 0.7275, 0.8193], ["O", 0.5776, 0.9021, 0.2067], ["O", 0.5378, 0.0603, 0.3663], ["O", 0.8626, 0.5989, 0.1438], ["O", 0.1867, 0.8989, 0.071], ["Al", 0.6995, 0.5817, 0.594], ["Si", 0.523, 0.0636, 0.7704], ["O", 0.7165, 0.8979, 0.7921], ["O", 0.0969, 0.031, 0.7242], ["Si", 0.2044, 0.1655, 0.3496], ["Si", 0.301, 0.2964, 0.5385], ["Si", 0.6034, 0.8511, 0.8506], ["O", 0.8719, 0.2533, 0.5171], ["Al", 0.8837, 0.4016, 0.5016], ["Al", 0.3548, 0.5485, 0.1389], ["Si", 0.5135, 0.5957, 0.7858], ["O", 0.493, 0.3011, 0.7188], ["O", 0.0312, 0.9948, 0.2019], ["O", 0.0022, 0.5199, 0.7338], ["O", 0.3069, 0.0894, 0.3459], ["Al", 0.5183, 0.221, 0.5937], ["O", 0.0826, 0.3927, 0.2441], ["O", 0.4384, 0.1399, 0.8609], ["Si", 0.9213, 0.2827, 0.9958], ["Al", 0.7615, 0.0228, 0.7316], ["O", 0.6521, 0.1202, 0.8019], ["O", 0.8898, 0.0713, 0.7726], ["O", 0.3123, 0.9548, 0.9041], ["O", 0.5214, 0.5332, 0.9076], ["Al", 0.1431, 0.1921, 0.9934], ["Al", 0.9295, 0.6616, 0.0294], ["O", 0.626, 0.6101, 0.4737], ["Si", 0.2519, 0.4129, 0.9408], ["Si", 0.9792, 0.9771, 0.7784], ["N", 0.3771, 0.5898, 0.7498], ["O", 0.9685, 0.367, 0.8971], ["O", 0.5957, 0.5438, 0.6933], ["O", 0.9011, 0.3543, 0.1196], ["O", 0.1854, 0.3418, 0.0484], ["O", 0.124, 0.6128, 0.3531], ["Si", 0.7633, 0.1773, 0.5394], ["O", 0.6797, 0.5409, 0.2662], ["Si", 0.2771, 0.8434, 0.9816], ["Al", 0.4897, 0.9105, 0.0861], ["N", 0.3084, 0.4269, 0.2342], ["O", 0.3486, 0.3336, 0.897], ["O", 0.9896, 0.8062, 0.0873], ["O", 0.9434, 0.8624, 0.7065], ["O", 0.1906, 0.5929, 0.6232], ["Si", 0.9038, 0.8691, 0.9977], ["O", 0.7852, 0.473, 0.5633], ["Al", 0.0527, 0.4902, 0.3669], ["Al", 0.2697, 0.6055, 0.8631], ["O", 0.5049, 0.4397, 0.3558], ["Si", 0.0869, 0.8775, 0.1611], ["N", 0.246, 0.2064, 0.6318], ["Si", 0.3625, 0.0679, 0.9714], ["O", 0.8129, 0.9298, 0.0785], ["O", 0.2301, 0.7387, 0.9045], ["O", 0.6954, 0.9101, 0.3883], ["O", 0.5018, 0.0818, 0.6417], ["Si", 0.4156, 0.7246, 0.4149], ["O", 0.2673, 0.6548, 0.18], ["O", 0.8563, 0.7491, 0.9449], ["Si", 0.0399, 0.483, 0.8595], ["O", 0.8028, 0.2288, 0.9607], ["O", 0.225, 0.285, 0.4248], ["O", 0.3836, 0.816, 0.0514], ["O", 0.4833, 0.6484, 0.3184], ["Si", 0.0582, 0.5731, 0.619], ["O", 0.4566, 0.253, 0.242], ["O", 0.005, 0.189, 0.0264], ["Al", 0.4379, 0.157, 0.3504], ["O", 0.3093, 0.5323, 0.9943], ["O", 0.1232, 0.8062, 0.2642], ["Si", 0.5686, 0.4592, 0.0065], ["O", 0.8699, 0.844, 0.5018], ["O", 0.1846, 0.213, 0.2209], ["O", 0.9468, 0.1982, 0.2663], ["Si", 0.1658, 0.1523, 0.7264], ["O", 0.9155, 0.4137, 0.347], ["O", 0.6835, 0.7098, 0.1328], ["Si", 0.205, 0.7063, 0.2911], ["N", 0.5696, 0.3213, 0.9389], ["O", 0.9988, 0.685, 0.5841], ["N", 0.7642, 0.042, 0.5733]]}, "run_times": ["r²SCAN and HSE06 on the channel's crystal in our DFT code (8 atoms): 8 s on 16 vCPUs (Intel Xeon).", "melt, quench and vibrations of the glass with PET-MAD, 6 runs (119 atoms): 1,341 to 2,160 s each on 4 vCPUs (AMD EPYC, Intel Xeon).", "r²SCAN relaxation of the glass in our DFT code, 6 runs (119 atoms): 107 to 405 s each on 16 vCPUs (AMD EPYC, Intel Xeon).", "levels of the glass in our DFT code, once with HSE06 and twice with dielectric-dependent PBE0, 6 runs (119 atoms): 224 to 442 s each on 16 vCPUs (AMD EPYC, Intel Xeon).", "melt and quench of the insulator on the channel with PET-MAD, 10 runs (290 atoms): 840 to 3,202 s each on 16 vCPUs (AMD EPYC, Intel Xeon).", "r²SCAN relaxation of the stack in our DFT code, 10 runs (386 atoms): 138 to 416 s each on 16 vCPUs (AMD EPYC, Intel Xeon)."]}